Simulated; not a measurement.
{"formula": "La2Ge3Si", "space_group": "Imm2", "property": "plasma frequency and Fermi velocity", "method": {"name": "r²SCAN", "program": "The DFT code and BoltzTraP2 26.3.1", "known_error": "In our tests on 28 metals, its plasma frequencies missed the measured ones by 13% in the median and were mostly too high, most of all in the magnets Fe and FeSn, at 1.7 and 2.6 times the measured."}, "notes": ["BoltzTraP2 interpolated the bands from 605 irreducible k-points. The sums over the Fermi surface are at 300 K, without spin–orbit coupling. The plasma frequency is Drude's, unscreened. All electrons are taken to have one mean free path λ, which isn't calculated. Correlations that make electrons heavier are left out."], "structure": {"cell": {"a": 4.319, "b": 4.33, "c": 15.114}, "sites": [["La", "2a", 0, 0, 0], ["La", "2b", 0, 0.5, 0.2507], ["Ge", "2a", 0, 0, 0.4126], ["Ge", "2a", 0, 0, 0.5827], ["Ge", "2b", 0, 0.5, 0.673], ["Si", "2b", 0, 0.5, 0.8342]], "relaxed_in": "r²SCAN", "starting_structure": "a calculated one from the Open Quantum Materials Database"}, "values": {"plasma_frequency_eV": 4.44, "rms_fermi_velocity_1e5_m_per_s": 6.39, "resistivity_times_mean_free_path_1e-16_ohm_m2": 17.2, "lowest_plasma_frequency_eV": 4.11, "highest_plasma_frequency_eV": 4.91, "resistivity_times_mean_free_path_along_best_axis_1e-16_ohm_m2": 15.2, "resistivity_times_mean_free_path_along_worst_axis_1e-16_ohm_m2": 19.0}, "ground_state": {"method": "r²SCAN", "program": "dft", "energy_above_hull_meV_per_atom": 30, "magnetic_order": "none"}, "notes_on_the_results": {"notes": ["The plasma frequency is 4.91 eV along c, 4.25 along a and 4.11 along b, with a root mean square of 4.44. On their own k-mesh, these sums have 0.43 states per eV and atom at the Fermi level.", "The resistivity times λ is 15.2 × 10⁻¹⁶ Ω m² along c, 17.9 along a and 19.0 along b, with a harmonic mean of 17.2."]}, "run_times": {"this_property": ["r²SCAN single point with band energies (6 atoms, 336 k-points, bands at 98 k-points): 23 s on 4 vCPUs (AMD EPYC).", "r²SCAN single point with band energies, 4 runs (6 atoms, 336 k-points): from 16 s to 18 s (both of those: bands at 320 k-points) on 16 vCPUs (AMD EPYC), summing to 68 s.", "BoltzTraP2, band interpolation and Boltzmann transport, 3 runs (6 atoms): from 7 s (3 bands, 98 irreducible k-points) to 9 s (4 bands, 605 irreducible k-points) on 4 vCPUs (Intel Xeon), summing to 25 s.", "Together these used 21 vCPU-minutes."]}}